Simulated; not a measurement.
{"formula": "FeAl6", "space_group": "Cmcm", "property": "core-level shift in X-ray photoemission", "of": {"line": "Fe 2p", "reference": "LaFePO, in space group 129"}, "method": {"name": "r²SCAN without spin–orbit coupling, with a core electron lifted to the Fermi level on one atom in a supercell of 56 atoms, and the valence electrons relaxed (ΔSCF). Our own script subtracts the reference crystal's result", "program": "VASP 6.6.1", "known_error": "In our tests on 43 lines of metals it missed the measured shifts by 0.3 eV on average, and Pd's and Pt's in intermetallics were about 0.6 too high."}, "notes": ["A positive shift is a higher binding energy than the reference's. The initial-state part is from the level's depth in the ground state, and the screening part is positive where the hole is screened less well than in the reference. Satellites, vibrations and surfaces are left out.", "The level's depth is from the crystal's own cell, and the screening part from two runs of the supercell with the same settings, with the hole and without. There the hole's atom is a species of its own, and the others may have softer PAW files.", "The reference was calculated at its structure as relaxed in r²SCAN.", "The remaining notes are on the crystal's structure and ground state.", "r²SCAN puts the magnetic metals Cr, Fe and Co too low in energy beside many of their compounds, so one that has been made can seem unstable, most of all where that element is among its competing phases."], "structure": {"cell": {"a": 7.38, "b": 6.408, "c": 8.682}, "sites": [["Fe", "4c", 0, 0.0386, 0.25], ["Al", "8e", 0.1767, 0, 0], ["Al", "8f", 0, 0.3524, 0.0984], ["Al", "8g", 0.1819, 0.7088, 0.25]], "relaxed_in": "r²SCAN", "starting_structure": "a calculated one from the Materials Project"}, "values": {"binding_energy_from_the_fermi_level_eV": 707.06, "binding_energy_shift_eV": 0.26, "initial_state_part_eV": 0.18, "screening_part_eV": 0.08, "counted_from": "the Fermi level", "reference_counted_from": "the Fermi level"}, "ground_state": {"method": "r²SCAN", "program": "our DFT code", "energy_above_hull_meV_per_atom": 6, "magnetic_order": "none"}, "run_times": {"this_property": ["VASP, r²SCAN ground state with its core levels, 2 runs: 2.4 min (14 atoms, 500 k-points) and 13 min (8 atoms, 648 k-points) on 16 vCPUs (AMD EPYC).", "VASP, r²SCAN ΔSCF core-level binding energy from a ground state and a core-hole run, 2 runs: 16 min (56 atoms, 32 k-points) and 51 min (64 atoms, 3×3×3 k-mesh) on 16 vCPUs.", "Together these used 22 vCPU-hours.", "Its runs, timed or not, include those on its reference."]}}